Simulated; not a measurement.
{"formula": "Sc3ZnO", "space_group": "C2/m", "property": "relaxed structure and formation energy", "method": {"name": "r²SCAN", "program": "dft", "known_error": "On compounds other than oxides and halides in our tests, it missed measured formation enthalpies by 0.06 eV per atom and volumes by 1.6% on average. Its competing phases and elements may have used any of our builds. Put on one zero, their energies agreed within 0.13 meV per atom in nine of ten, but about one magnetic run in fifty ended in another state."}, "notes": ["A learned potential took the relaxation's first steps, and DFT finished it. No distortion of lower symmetry was looked for, except any that an order of spins or orbitals brings, so the crystal may be unstable against one.", "The hull is built from a list of measured and predicted phases of these elements, in the same method. Most of those were relaxed by a learned potential and then loosely by DFT, which in a few left the potential's cell as it was.", "In our tests the cohesive energies of 22 transition metals missed by 0.4 eV per atom on average, and a compound carries its elements' errors in proportion.", "The states at the Fermi level are averaged over about 0.1 eV.", "A label such as Sc1 counts that element's sites, in the structure's order.", "The formation energy is relative to hcp Sc (ferromagnetic in r²SCAN, unlike the real metal; the moments lower that metal by about 40 meV per Sc atom), hcp Zn and O₂ molecules."], "caution": "Some of these results are doubtful; see the notes after them.", "values": {"formation_energy_eV_per_atom": -1.413, "energy_above_hull_meV_per_atom": 104, "cohesive_energy_eV_per_atom": 4.69, "band_gap_eV": 0.0, "states_at_fermi_level_per_eV_per_atom": 0.47, "unenhanced_sommerfeld_coefficient_mJ_per_K2_per_mol_of_atoms": 1.1, "density_g_per_cm3": 4.04, "volume_Å3_per_atom": 17.77, "magnetic_order": "none", "dimensions_of_bonding": 3, "is_polar": false, "nearest_neighbours_Å": {"Sc–O": 2.05, "Sc–Zn": 2.86}, "neighbours": {"Sc1": "3 O (1 at 2.05 and 2 at 2.32 Å), 2 Zn at 2.86 and 2.88 Å and 10 Sc at 3.03 to 3.65 Å", "Sc2": "1 O at 2.06 Å, 2 Zn at 2.86 and 2.90 Å and 10 Sc at 3.05 to 3.65 Å", "Sc3": "1 O at 2.05 Å, 4 Zn (2 at 2.91 and 2 at 2.96 Å) and 10 Sc at 3.20 to 3.69 Å", "Zn1": "8 Sc (2 at 2.88, 2 at 2.90 and 4 at 2.96 Å) [cube]", "Zn2": "8 Sc (4 at 2.86 and 4 at 2.91 Å)", "O": "5 Sc (2 at 2.05, 1 at 2.06 and 2 at 2.32 Å) [OSc₅ trigonal bipyramid]"}, "shortest_distances_of_other_pairs_Å": {"Zn–Zn": 3.61}, "lowest_mixture_of_other_formulas": [{"formula": "Sc2Zn", "space_group": "Pnma", "share_of_atoms": 0.6, "formation_energy_eV_per_atom": -0.295, "structure_is_from": "OQMD"}, {"formula": "Sc2O3", "space_group": "Ia-3", "share_of_atoms": 0.333, "formation_energy_eV_per_atom": -3.857, "structure_is_from": "the Materials Project"}, {"formula": "Sc", "share_of_atoms": 0.067}], "energy_above_that_mixture_meV_per_atom": 50}, "structure": {"cell": {"a": 11.262, "b": 4.62, "c": 7.216, "beta": 108.86}, "sites": [["Sc", "4i", 0.2096, 0, 0.3576], ["Sc", "4i", 0.2106, 0, 0.8526], ["Sc", "4i", 0.4978, 0, 0.7433], ["Zn", "2a", 0, 0, 0], ["Zn", "2c", 0, 0, 0.5], ["O", "4i", 0.3058, 0, 0.6523]], "relaxed_in": "r²SCAN", "before_relaxation": {"source": "a calculated one from the Alexandria database", "space_group": "C2/m", "cell": {"a": 11.284, "b": 4.651, "c": 7.278, "beta": 109.03}, "sites": [["Sc", "4i", 0.2106, 0, 0.3574], ["Sc", "4i", 0.2119, 0, 0.8545], ["Sc", "4i", 0.4995, 0, 0.745], ["Zn", "2a", 0, 0, 0], ["Zn", "2c", 0, 0, 0.5], ["O", "4i", 0.306, 0, 0.6524]]}}, "notes_on_the_results": {"notes": ["Through its 3 O, Sc1 shares edges with 2 Sc, and corners with 8 Sc (Sc–O–Sc 88 to 172°). Through their 1 O, Sc2 and Sc3 each share corners with 4 Sc (Sc–O–Sc 88 to 121°). That count leaves out Zn.", "The crystal lies 104 meV per atom above another structure of this formula, one from OQMD in space group Pm-3m. That structure has a formation energy of −1.517 eV per atom and 16.4 Å³ per atom, and is listed with 5 atoms in its primitive cell. On its own mesh of k-points, that structure's gap is zero in r²SCAN.", "No lower state came from starting with parallel spins."]}, "run_times": {"relaxation_and_ground_state": ["The learned potential PET-MAD, first guess at the structure, which DFT may not use (10 atoms): 14 s on 4 vCPUs (Intel Xeon).", "r²SCAN single point, 2 runs (10 atoms): 17 s (200 k-points, light settings) and 18 s (50 k-points, spin-polarised) on 4 vCPUs (Intel Xeon).", "r²SCAN single point, 3 runs (10 atoms): from 6 s to 13 s (both of those: 200 k-points, spin-polarised, light settings) on 16 vCPUs, summing to 26 s.", "r²SCAN relaxation (10 atoms, 240 k-points, 6 steps): 13 s on 16 vCPUs (AMD EPYC).", "r²SCAN single point with band energies (10 atoms, 240 k-points, bands at 386 k-points): 9 s on 16 vCPUs (AMD EPYC).", "Together these used 16 vCPU-minutes."]}}